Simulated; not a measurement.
{"formula": "Sc3Pd2PtIn3", "space_group": "P-62m", "property": "plasma frequency and Fermi velocity", "method": {"name": "r²SCAN", "program": "The DFT code and BoltzTraP2 26.3.1", "known_error": "In our tests on 28 metals, its plasma frequencies missed the measured ones by 13% in the median and were mostly too high, most of all in the magnets Fe and FeSn, at 1.7 and 2.6 times the measured."}, "notes": ["BoltzTraP2 interpolated the bands from 266 irreducible k-points. The sums over the Fermi surface are at 300 K, without spin–orbit coupling. The plasma frequency is Drude's, unscreened. All electrons are taken to have one mean free path λ, which isn't calculated. Correlations that make electrons heavier are left out."], "values": {"plasma_frequency_eV": 3.41, "rms_fermi_velocity_1e5_m_per_s": 3.07, "resistivity_times_mean_free_path_1e-16_ohm_m2": 15.5, "lowest_plasma_frequency_eV": 2.95, "highest_plasma_frequency_eV": 4.19, "resistivity_times_mean_free_path_along_best_axis_1e-16_ohm_m2": 10.2, "resistivity_times_mean_free_path_along_worst_axis_1e-16_ohm_m2": 21.0}, "structure": {"cell": {"a": 7.592, "c": 3.512}, "sites": [["Sc", "3f", 0.3939, 0, 0], ["Pd", "2d", "1/3", "2/3", 0.5], ["Pt", "1a", 0, 0, 0], ["In", "3g", 0.7242, 0, 0.5]], "relaxed_in": "r²SCAN", "starting_structure": "a calculated one from the Open Quantum Materials Database"}, "ground_state": {"method": "r²SCAN", "program": "dft", "energy_above_hull_meV_per_atom": 42, "magnetic_order": "none"}, "notes_on_the_results": {"notes": ["The plasma frequency is 2.95 eV in the ab plane and 4.19 along c, with a root mean square of 3.41. On their own k-mesh, these sums have 0.92 states per eV and atom at the Fermi level.", "The resistivity times λ is 21.0 × 10⁻¹⁶ Ω m² in the ab plane and 10.2 along c, with a harmonic mean of 15.5."]}, "run_times": {"this_property": ["r²SCAN single point with band energies, 2 runs (9 atoms, 297 k-points): 22 s (bands at 49 k-points) and 35 s (bands at 120 k-points) on 4 vCPUs (AMD EPYC).", "r²SCAN single point with band energies, 3 runs (9 atoms, 297 k-points): from 19 s (bands at 266 k-points) to 26 s (bands at 320 k-points) on 16 vCPUs (AMD EPYC), summing to 68 s.", "BoltzTraP2, band interpolation and Boltzmann transport, 3 runs (9 atoms, 6 bands): from 4 s (49 irreducible k-points) to 6 s (266 irreducible k-points) on 4 vCPUs (AMD EPYC), summing to 14 s.", "Together these used 23 vCPU-minutes."]}}